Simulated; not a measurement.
{"film": "amorphous In–Ga–Zn oxide (In:Ga:Zn = 3:2:1)", "defect": "one H in an oxygen vacancy", "method": "Plane-wave PAW DFT in VASP 6.6.1, with the potentials In_d, Ga_d_GW, Zn, O and H, at 450 eV, in a periodic amorphous cell of about 72 metal atoms, made self-consistent at the one k-point (¼, ¼, ¼). Each run begins with a rough one in PBEsol, which in a charged cell gives a BRMIX warning, as it starts from neutral atoms. Every run is a single point at a structure that r²SCAN relaxed in our DFT code, in a cell that a learned potential had quenched. A defect's structure is a minimum from a search about one site. It needn't be the lowest there, nor its charge the stable one. The cell has one defect for about 100 O, and a uniform background cancels any charge. Its O are matched to the perfect film's by the least movement, which also names any vacant site, and a distance from the defect is from the nearest of that site and its H. r²SCAN and LAK are meta-GGAs, and HSE06 is a screened hybrid. A shift is a core electron's binding energy, as XPS sees it, less its element's mean in the perfect cell. An initial-state shift has no hole, and is that of the depth of r²SCAN's 1s level, for the metals too. A shift with the hole comes from the cost in total energy of taking an electron from one atom's O 1s, In 3d, Ga 2p or Zn 2p shell and out of the cell, while the valence electrons relax, without spin, and the atoms and the other core electrons are held. That cost less the 1s level's depth is set against its mean over eight O, or two atoms of that metal, drawn at random from the perfect cell, and the difference is added to the initial-state shift. A defect's cell is aligned with the perfect one on the levels of the half of the atoms that lie furthest from the defect. The atoms described are any hydroxyl's O, the nearest metal to any H on metal and, where electrons are trapped, the nearby metal or pair of metals whose spheres gain most s electrons in r²SCAN. Beside an H, those must also match the metals that hold the electrons in our DFT code. If that leaves no O or no metal, the most changed one is added, which is that within 4 Å whose 1s level the defect moves most, up or down. In, Ga and Zn count as bonded to O within 2.65, 2.35 and 2.5 Å, and to H within 2.45, 2.2 and 2.25, and H to O within 1.3.", "film's_making": "The film is modelled by 8 cubic, periodic and stoichiometric cells of 174 atoms, with no surface and no hydrogen of their own. A learned potential cooled each from a melt, at 10 K/ps from 1,900 to 700 K, at no pressure. r²SCAN relaxed the cells to zero pressure, though a cube keeps a shear stress of about 1 GPa, and aged them: it put a vacancy (neutral, and +2) or a proton at each O, or a hydride beside each metal atom, relaxed, undid that and relaxed again, and kept any form that was over 0.04 eV lower with no O–O or metal–metal bond. A wider search can still find lower ones. A sputtered or ALD film isn't made so, and its structure may differ.", "known_errors": "An initial-state shift can have the wrong sign beside a defect: in our first 450 or so defects, r²SCAN's hole added 0.4 to 1.0 eV at a hydroxyl, and took 0.3 to 1.0 eV from a metal with trapped electrons, 0.2 ± 0.1 from a hydride's metal and 0.1 ± 0.2 from an O beside a vacancy. Beside a charged defect that was alone, with no free carriers, the shifts would be roughly 0.2 eV higher for each positive charge and lower for each negative one, which can be 100% of them, and that isn't added. The few drawn atoms leave the zero of the shifts with a hole unsure by about 0.04 eV, or 8% of a shift of 0.5 eV. In five defects' cells, a cutoff of 600 eV or four k-points moved r²SCAN's shifts by at most 0.01 eV, or 2% of their mean size. Between gases, such shifts were within about 5% of those of PySCF with all electrons, though each metal had only two or three gases. No larger cell was tried, and no second code has repeated a film.", "lab_check": "Against hydroxyls' measured O 1s shifts in eight crystalline hydroxides and oxyhydroxides, r²SCAN's were 14% (0.16 eV) off on average, mostly too small, which passes our bar of 25%. LAK's and HSE06's were 12% off. In amorphous InGaZnO₄, ZnGa₂O₄ and ZnAl₂O₄, seven separations of O 1s from a metal's line, less the same in that metal's own oxide, were 92% (0.23 eV) off in r²SCAN, which misses that bar, though the sources themselves scatter by 0.1 to 0.3 eV. The shifts of metal–metal bonds in GaSe and InSe had the right sign and were 33% too small, but are too few for a test. No shift at a vacancy or a hydride was checked.", "series": "XPS shifts: single H atoms in oxygen vacancies in amorphous In–Ga–Zn oxide (In:Ga:Zn = 3:2:1)", "cell": {"name": "cell 8, site 85", "atoms_with_no_defect": "In36 Ga24 Zn12 O102", "side_Å": 13.08, "film's_density_g/cm³": 6.15}, "charge": "+1", "hydrogen_is": "H on metal", "metals_about_the_vacant_site_in_the_perfect_film": "In4", "atoms_within_4_Å_of_the_defect_or_described_below,_by_their_numbers_in_this_cell,_xyz_in_Å": "the vacant site: -0.13 -0.09 -0.09; H 173: 0.00 0.00 0.00; In 34: 0.45 1.75 0.54; In 1: 1.35 -1.63 -0.36; In 3: -0.52 0.55 -2.19; In 20: -2.02 -1.29 0.47; O 101: -2.42 0.53 -0.80; O 124: -0.59 -2.53 -0.43; O 152: 1.62 0.10 -1.97; O 94: 0.76 0.97 2.46; O 161: 1.16 -1.88 1.82; O 156: -0.23 2.52 -1.45; O 99: 3.03 -0.55 0.38; O 97: -2.52 0.17 1.96; O 138: -0.77 -1.34 -2.94; O 76: -1.31 2.69 1.19; Ga 51: -2.80 1.61 0.71; O 146: 2.35 2.44 0.22; In 29: 2.33 -0.37 2.87; In 28: 3.47 1.02 -0.96; O 111: 1.75 -3.08 -1.87", "atoms": [{"line": "O 1s of atom 101", "is": "the most changed O within 4 Å", "neighbours_(and_how_many_O_each_metal_has)": "Ga at 1.89 Å (4 O), In at 2.25 Å (5 O), In at 2.35 Å (6 O), In at 2.36 Å (5 O)", "from_the_defect_Å": 2.48, "in_the_perfect_film": "Ga at 1.86 Å (4 O), In at 2.19 Å (6 O), In at 2.36 Å (6 O), In at 2.54 Å (6 O)", "moved_from_there_Å": 0.23, "initial-state_shift_in_r²SCAN_eV": 0.15, "of_which_the_change_from_the_perfect_film_eV": 0.58, "shift_with_the_hole_eV": {"r²SCAN": -0.11, "LAK": -0.09, "HSE06": -0.11}}, {"line": "In 3d of atom 34", "is": "the nearest metal to an H on metal", "neighbours": "O at 2.04, 2.10, 2.10 and 2.23 Å; H at 1.89 Å; nearest metal In at 3.14 Å", "from_the_defect_Å": 1.89, "in_the_perfect_film": "O at 2.05, 2.08, 2.10, 2.11 and 2.26 Å; nearest metal In at 3.12 Å", "moved_from_there_Å": 0.06, "initial-state_shift_in_r²SCAN_eV": 0.31, "of_which_the_change_from_the_perfect_film_eV": 0.44, "shift_with_the_hole_eV": {"r²SCAN": 0.17, "LAK": 0.16, "HSE06": 0.19}}], "other_atoms_within_4_Å": {"columns": "the atom (and its neighbours), its distance from the defect in Å, its initial-state shift in r²SCAN, and the change in that from the perfect film, in eV", "rows": ["In 1 (5 O and 1 H, was 6 O) 2.15 0.42 0.41", "In 3 (5 O and 1 H, was 6 O) 2.24 0.06 0.45", "In 20 (5 O and 1 H, was 6 O) 2.31 0.49 0.39", "O 124 (In3Zn) 2.50 0.26 0.46", "O 152 (In4) 2.56 0.01 0.43", "O 94 (In3) 2.75 -0.27 0.10", "O 161 (In2Ga) 2.86 -0.45 0.08", "O 156 (In3) 2.92 -0.19 0.21", "O 99 (In3Ga) 3.10 0.37 0.07", "O 97 (InGaZn) 3.16 0.64 0.28", "O 138 (In2Ga) 3.18 -0.38 0.16", "O 76 (InGa2) 3.22 0.59 0.09", "Ga 51 (4 O) 3.26 0.44 0.29", "O 146 (In3Zn) 3.39 0.36 0.10", "In 29 (6 O) 3.71 -0.18 0.02", "In 28 (5 O) 3.75 -0.11 0.14", "O 111 (In4) 3.95 0.04 0.04"]}, "initial-state_shifts_in_r²SCAN_of_the_cell's_101_O": {"mean_change_from_the_perfect_film_of_the_12_within_4_Å_eV": 0.22, "greatest_eV": {"here": 1.37, "at_the_same_sites_in_the_perfect_film": 1.36}, "number_over_+0.8_eV": {"here": 2, "at_the_same_sites_in_the_perfect_film": 2}}, "rough_addition_to_the_shifts_beside_the_defect_if_it_were_alone,_with_no_background_or_free_carriers,_as_a_point_charge_in_the_film's_calculated_static_permittivity_eV": 0.18, "mean_seconds_for_one_hole_on_16_vCPUs,_with_the_last_two_starting_from_r²SCAN's_orbitals": {"the start in PBEsol": 226, "r²SCAN": 404, "LAK": 480, "HSE06": 2752}, "run_times": ["r²SCAN ground state, with core levels and field gradients, in VASP, 2 runs (174 atoms): 703 to 716 s each on 16 vCPUs (Intel Xeon).", "single points with a core hole in r²SCAN, then LAK, then HSE06, in VASP, 2 runs (174 atoms): 3,227 to 4,503 s each on 16 vCPUs (AMD EPYC).", "LAK ground state, with core levels and field gradients, in VASP (174 atoms): 730 s on 16 vCPUs (AMD EPYC).", "HSE06 ground state, with core levels and field gradients, in VASP (174 atoms): 2,885 s on 16 vCPUs (AMD EPYC)."]}